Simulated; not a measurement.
{"formula": "Ru2FeSn", "space_group": "Fm-3m", "property": "surface energy and work function", "of": {"face": "(1 1 1)", "terminations": ["Ru, with Fe at 0.89 Å beneath it as cut", "Sn, with Ru at 0.89 Å beneath it as cut"]}, "method": {"name": "r²SCAN on a slab", "program": "dft", "known_error": "In our r²SCAN tests on four faces of Fe and Ni, work functions were 0.25 to 1.0 eV too low, and Fe's mean surface energy matched measurement; other magnets' are untested."}, "notes": ["The slab was started in the crystal's magnetic order, and no other was tried at the face.", "The surface stress is rough: in our test on one face of a metal, it went from 0.8 to 1.9 N/m with the mesh and the thickness.", "The moments are sizes, for each element's outermost atoms, however deep those lie. Each is within a sphere whose radius is about 0.4 of its atom's shortest bond, so a change in that bond at the face changes the value by that alone.", "The cut breaks 24.2 Ru–Sn (2.68 Å), 18.1 Fe–Sn (3.09 Å), 18.1 Ru–Ru (3.09 Å) and 12.1 Ru–Fe (2.68 Å) bonds per nm², for the two new faces together.", "The slab's two sides differ, so its energy and stress are their means, and any pair of numbers is in the order of the terminations.", "The slab is bare and stoichiometric. A learned potential (PET-OMat) chose its cut and starting positions, from which r²SCAN relaxed it, with its middle held. A reconstruction may have been missed, and no other thickness was tried.", "The values leave out spin–orbit coupling.", "The remaining notes are on the crystal's structure and ground state.", "r²SCAN can give a metal moments that are too large, or that the real one lacks, and can choose the wrong order."], "structure": {"cell": {"a": 6.184}, "sites": [["Ru", "8c", 0.25, 0.25, 0.25], ["Fe", "4a", 0, 0, 0], ["Sn", "4b", 0.5, 0.5, 0.5]], "relaxed_in": "r²SCAN", "starting_structure": "a measured one from the Crystallography Open Database", "slab": {"atoms": 12, "thickness_A": 10.7, "surface_cell": {"a": 4.37, "b": 4.37, "gamma": 120.0}}}, "values": {"mean_surface_energy_J_per_m2": 2.43, "work_function_eV": [3.92, 4.78], "mean_tensile_surface_stress_averaged_over_directions_N_per_m": 3.4, "outer_atoms_move_out_from_slab_middle_A": [{"Ru": -0.14}, {"Sn": 0.01}], "moment_within_spheres_of_topmost_atoms_μB": [{"Ru": 1.71, "Fe": 3.3}, {"Ru": 0.19, "Fe": 3.21}], "their_moment_within_spheres_in_the_crystal_μB": [{"Ru": 0.56, "Fe": 3.35}, {"Ru": 0.56, "Fe": 3.35}]}, "ground_state": {"method": "r²SCAN", "program": "dft", "energy_above_hull_meV_per_atom": 0, "magnetic_order": "ferromagnetic"}, "notes_on_the_results": {"notes": ["Another cut of this face gives 2.34 J/m², as the mean of its two sides.", "Another cut of this face gives 2.48 J/m²."]}, "run_times": {"this_property": ["The learned potential PET-OMat, first guess at the structure, which DFT may not use (4 atoms): 10 s on 4 vCPUs (AMD EPYC).", "The learned potential PET-OMat, screening and relaxations of candidate slabs, 3 runs (at most 96 atoms): from 19 s (1 face) to 75 s (8 faces) on 16 vCPUs (AMD EPYC), summing to 1.9 min.", "r²SCAN relaxation in a fixed cell, 6 runs (spin-polarised, cell with vacuum): from 21 s (12 atoms, 81 k-points, 5 steps) to 2.0 min (32 atoms, 45 k-points, 6 steps) on 16 vCPUs (AMD EPYC), summing to 6.4 min.", "r²SCAN single point, 8 runs (spin-polarised): from 19 s (12 atoms, 169 k-points, cell with vacuum) to 2.4 min (24 atoms, 104 k-points, cell with vacuum) on 16 vCPUs (AMD EPYC), summing to 9.9 min.", "r²SCAN single point, 3 runs (4 atoms, spin-polarised): from 72 s (3,211 k-points) to 2.5 min (3,510 k-points) on 4 vCPUs (AMD EPYC), summing to 5.0 min.", "Together these used 5.2 vCPU-hours.", "These runs were for 6 cuts of its faces together."]}}